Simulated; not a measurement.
{"material": "amorphous SiO₂/largely crystalline HfO₂ with an oxide layer of 50% Dy and 50% Ra", "family": "dipole layers between amorphous silica and largely crystalline hafnia", "design": {"dopant": "Dy", "codopant": "Ra", "share": 50}, "added_cations_1e14_per_cm2": {"Dy": 3.63, "Ra": 3.63}, "method": "Learned potentials made this structure. NEP89 quenched the two films, and PET-MAD relaxed them, and then, with every mass set to 25 u, melted the middle of the stack at 5000 K, held it at 3200 K for 4.5 ps, cooled it to 1400 K in 9 ps and then to 100 K, and relaxed it. r²SCAN in our DFT code at 500 eV (PAW, Γ point, dipole correction) then relaxed it for up to 12 steps, towards 0.12 eV/Å. Atoms tagged 0 stayed where the potentials put them, and those tagged 2 moved as one body. The undoped stacks' and crystalline oxides' values were calculated beforehand in our DFT code, with the same PAW files. A threshold shift is the vacuum step of a blank, which is the same stack with a layer of HfO₂, less this stack's. The learned potential is poor for open 4f shells, so it melted Y in place of Dy, and only the DFT relaxation tells the two apart. There Dy is trivalent, with its 4f electrons held in the core, so their levels are left out of the gap.", "check_against_measurements": "This method missed its check: for six elements, differences between mean shifts were 0.32 V off, where 0.25 was allowed and predicting no change gives 0.44. That supports a large change's direction, and not its size. The other quantities are unchecked. Measured with Dy alone, in other stacks: about −0.25 V from a 1 nm cap, of which an unknown share reached the interface (Van Elshocht et al., Journal of Vacuum Science and Technology B 27, 209, 2009). No measured shift was compared for Ra.", "limits": "There is no silicon channel, gate metal or fixed charge, and the layer was put at the interface by hand. The potentials have no explicit long-range electrostatics. PET-MAD's energies favour large dipoles more than r²SCAN's do, so it probably exaggerates differences between layers. The slab's free faces can set its gap. The melt's height is fixed by an assumed volume for each oxide, which the added thickness mostly repeats.", "note": "This is one small glass. Its step scatters from glass to glass by 0.6 to 1.2 V, depending on the layer, so only the mean of many is a prediction. A state's shares are as our DFT code divides it among the atoms, and another division would give other shares.", "caution": "Some of these results are doubtful; see the notes after them.", "zero_of_the_shifts": "The blank only adds HfO₂ to HfO₂, which should shift nothing, yet its vacuum step lies 0.26 ± 0.05 V from that of the stack with no layer, for an unknown cause. So the zero of these shifts is unsure by about that much, and those from the blank were mostly more negative than the measured ones.", "threshold_shift_of_all_cells_V": {"mean": -0.805, "standard_error": 0.084, "cells": 126, "mean_from_the_stack_with_no_layer": -0.534}, "r2SCAN": {"vacuum_step_hafnia_less_silica_eV": -0.189, "slab_gap_eV": 3.303, "highest_filled_state_shares": {"Si": 0.0, "O": 0.96, "Hf": 0.03, "Ra": 0.01, "Dy": 0.0}, "lowest_empty_state_shares": {"Si": 0.0, "O": 0.45, "Hf": 0.55, "Ra": 0.0, "Dy": 0.0}, "threshold_shift_V": -0.432, "largest_force_left_eV_per_angstrom": 0.112, "dopants": {"Dy": {"effective_coordination_number": 4.54, "oxygen_bond_angstrom": 2.235, "share_of_its_oxygens_on_Si": 0.5, "share_of_its_oxygens_on_Hf": 0.61}, "Ra": {"effective_coordination_number": 7.05, "oxygen_bond_angstrom": 2.858, "share_of_its_oxygens_on_Si": 0.32, "share_of_its_oxygens_on_Hf": 0.84}}, "Si_O_Si_bridges": 42, "oxygens_on_one_Si": 12, "O_O_bonds": 0}, "structure_from_the_learned_potentials": {"cell_angstrom": [10.5, 10.5, 30.0], "elements": "Si O O Si Si O O O O Si O O O Si O Si O Si O O O O Si O Si Si Si Si O O Si O O O Si Si Si Si O O O O Si O O O Si O O O O O O O O Si O O O O O O O O O Si O Si O Si O Si O O O Hf O O Hf O Hf Hf Hf O O Hf Hf O Hf O O O Hf O Hf O O O O O Hf Hf O O Hf O Hf O O O O O O Hf Hf O O Hf O O O O O Hf O Hf O O O Hf O Hf O O O Hf Hf O O Hf O O O O O Ra O O Ra O O Ra Dy O Ra O O O Dy Dy O Dy", "tags": "011110101110101011011100011100110011010010000101001111111101111000100001212211212121211222211211112122212211112111122122121122222212211212112121111111111111111111", "positions_angstrom": [[6.169, 8.598, 8.635], [1.28, 9.04, 13.272], [9.952, 3.074, 10.011], [1.199, 7.428, 13.067], [3.795, 6.259, 14.299], [3.147, 6.063, 6.876], [7.572, 2.144, 11.831], [7.966, 6.501, 6.132], [5.67, 8.214, 10.147], [7.345, 3.756, 12.14], [0.343, 1.456, 14.479], [3.481, 0.656, 8.296], [2.606, 0.77, 11.57], [1.668, 5.991, 7.566], [7.181, 9.98, 11.512], [1.436, 3.488, 6.267], [8.169, 7.521, 10.895], [0.581, 3.119, 14.278], [7.749, 8.847, 8.826], [0.383, 3.246, 12.621], [4.948, 1.223, 10.323], [3.474, 5.321, 10.744], [9.06, 3.06, 6.612], [9.16, 4.525, 7.257], [2.323, 1.757, 8.483], [10.232, 3.991, 11.328], [4.491, 4.556, 11.765], [2.033, 6.063, 10.541], [2.502, 4.258, 5.254], [5.231, 5.897, 5.476], [8.953, 7.965, 9.5], [7.15, 4.085, 13.701], [0.892, 1.212, 9.005], [1.892, 6.64, 9.046], [6.85, 8.384, 11.282], [8.223, 0.7, 11.517], [6.396, 6.218, 6.62], [5.95, 8.28, 14.17], [6.425, 4.864, 7.557], [9.197, 1.808, 7.646], [8.058, 1.054, 19.838], [5.918, 7.503, 7.475], [6.14, 3.351, 6.98], [2.119, 2.193, 6.931], [5.834, 2.175, 8.05], [2.856, 2.704, 9.689], [3.899, 4.96, 5.903], [7.097, 7.71, 15.176], [10.445, 3.09, 5.672], [4.702, 3.563, 6.231], [4.445, 7.748, 14.459], [9.468, 0.304, 12.568], [0.775, 5.112, 10.862], [8.742, 4.535, 11.745], [5.969, 9.85, 14.487], [3.574, 1.888, 10.937], [3.945, 3.027, 12.042], [9.045, 0.705, 10.103], [7.493, 2.953, 6.097], [4.06, 5.519, 15.671], [10.278, 8.741, 9.914], [1.86, 7.356, 11.531], [9.486, 6.611, 16.234], [9.209, 6.753, 8.464], [0.376, 6.528, 6.645], [5.028, 0.92, 8.714], [10.258, 6.811, 13.299], [9.854, 1.72, 9.128], [5.696, 10.062, 8.214], [9.309, 6.097, 7.015], [1.32, 4.409, 7.626], [9.532, 0.535, 14.252], [7.329, 9.987, 22.929], [6.308, 7.792, 12.669], [2.075, 2.251, 24.694], [5.58, 3.623, 23.219], [5.598, 9.401, 21.213], [7.036, 7.632, 19.717], [3.831, 6.206, 24.322], [9.355, 6.208, 21.111], [2.079, 3.621, 23.221], [4.808, 1.502, 17.65], [9.078, 8.873, 23.222], [5.912, 2.967, 18.523], [5.582, 5.061, 24.745], [7.264, 2.879, 20.046], [7.326, 6.186, 20.92], [7.328, 7.461, 22.737], [0.331, 6.208, 24.322], [0.326, 7.46, 22.737], [9.079, 7.502, 24.695], [2.985, 0.712, 20.296], [0.144, 4.694, 20.374], [5.581, 10.311, 24.744], [0.212, 7.72, 20.406], [2.134, 8.669, 21.09], [10.263, 3.568, 18.76], [9.106, 3.467, 21.136], [2.076, 7.501, 24.697], [0.927, 9.073, 18.848], [2.078, 8.872, 23.223], [7.331, 6.208, 24.321], [3.824, 7.46, 22.738], [7.484, 4.811, 19.537], [0.329, 0.958, 24.319], [0.329, 9.985, 22.931], [3.004, 4.091, 16.701], [5.146, 5.792, 20.802], [1.781, 6.148, 20.618], [2.228, 6.587, 14.032], [0.325, 2.209, 22.735], [3.673, 5.207, 18.299], [1.276, 5.026, 16.75], [2.818, 9.658, 18.998], [7.287, 9.645, 19.732], [9.079, 10.311, 24.745], [3.822, 2.209, 22.736], [9.863, 4.899, 17.251], [0.331, 4.737, 22.932], [2.08, 10.31, 24.746], [1.831, 3.58, 21.008], [5.576, 2.252, 24.69], [3.887, 8.032, 19.03], [3.54, 7.018, 20.69], [2.082, 5.06, 24.746], [3.83, 0.958, 24.32], [9.076, 2.252, 24.691], [3.829, 4.736, 22.931], [5.577, 7.502, 24.693], [9.079, 3.623, 23.219], [7.9, 4.506, 16.542], [7.33, 0.959, 24.318], [3.828, 9.985, 22.932], [5.464, 0.38, 19.31], [10.401, 6.271, 18.853], [5.578, 8.873, 23.22], [4.695, 0.743, 21.158], [7.325, 2.212, 22.734], [5.494, 2.753, 21.08], [7.519, 9.896, 15.921], [9.08, 5.061, 24.745], [9.161, 9.025, 20.892], [7.33, 4.738, 22.929], [7.68, 9.336, 17.806], [3.112, 2.628, 18.15], [1.053, 7.81, 16.488], [2.087, 3.229, 14.832], [6.051, 4.341, 11.305], [0.183, 1.211, 20.259], [8.159, 1.238, 14.717], [4.629, 2.714, 15.936], [6.036, 6.291, 17.61], [6.89, 2.895, 15.586], [9.962, 4.017, 15.008], [3.28, 0.769, 14.41], [9.465, 9.7, 15.158], [4.472, 5.428, 13.106], [3.387, 10.461, 17.282], [8.658, 5.867, 14.432], [3.769, 3.838, 19.887], [6.471, 0.939, 16.633], [0.87, 9.885, 11.301]]}, "structure_after_r2SCAN": {"cell_angstrom": [10.5, 10.5, 30.0], "elements": "Si O O Si Si O O O O Si O O O Si O Si O Si O O O O Si O Si Si Si Si O O Si O O O Si Si Si Si O O O O Si O O O Si O O O O O O O O Si O O O O O O O O O Si O Si O Si O Si O O O Hf O O Hf O Hf Hf Hf O O Hf Hf O Hf O O O Hf O Hf O O O O O Hf Hf O O Hf O Hf O O O O O O Hf Hf O O Hf O O O O O Hf O Hf O O O Hf O Hf O O O Hf Hf O O Hf O O O O O Ra O O Ra O O Ra Dy O Ra O O O Dy Dy O Dy", "tags": "011110101110101011011100011100110011010010000101001111111101111000100001212211212121211222211211112122212211112111122122121122222212211212112121111111111111111111", "positions_angstrom": [[6.169, 8.598, 8.635], [1.2, 8.991, 13.308], [9.926, 3.096, 9.957], [1.095, 7.378, 13.062], [3.684, 6.238, 14.29], [3.147, 6.063, 6.876], [7.496, 2.126, 11.765], [7.966, 6.501, 6.132], [5.658, 8.191, 10.124], [7.274, 3.73, 12.108], [0.245, 1.472, 14.479], [3.481, 0.656, 8.296], [2.564, 0.744, 11.522], [1.668, 5.991, 7.566], [7.154, 9.958, 11.471], [1.436, 3.488, 6.267], [8.15, 7.503, 10.877], [0.519, 3.128, 14.231], [7.749, 8.847, 8.826], [0.333, 3.204, 12.559], [4.93, 1.223, 10.316], [3.409, 5.302, 10.757], [9.06, 3.06, 6.612], [9.16, 4.525, 7.257], [2.323, 1.757, 8.483], [10.172, 3.987, 11.302], [4.427, 4.532, 11.779], [1.978, 6.058, 10.55], [2.502, 4.258, 5.254], [5.231, 5.897, 5.476], [8.952, 7.967, 9.507], [7.063, 4.021, 13.668], [0.892, 1.212, 9.005], [1.892, 6.64, 9.046], [6.828, 8.359, 11.27], [8.182, 0.692, 11.5], [6.396, 6.218, 6.62], [5.825, 8.267, 14.113], [6.425, 4.864, 7.557], [9.197, 1.808, 7.646], [7.899, 0.935, 19.76], [5.918, 7.503, 7.475], [6.14, 3.351, 6.98], [2.119, 2.193, 6.931], [5.834, 2.175, 8.05], [2.862, 2.713, 9.67], [3.899, 4.96, 5.903], [6.935, 7.711, 15.156], [10.445, 3.09, 5.672], [4.702, 3.563, 6.231], [4.311, 7.743, 14.339], [9.396, 0.304, 12.581], [0.706, 5.121, 10.837], [8.67, 4.503, 11.701], [5.841, 9.846, 14.385], [3.542, 1.871, 10.929], [3.897, 2.996, 12.046], [9.046, 0.71, 10.106], [7.493, 2.953, 6.097], [3.975, 5.545, 15.68], [10.27, 8.748, 9.912], [1.781, 7.344, 11.535], [9.325, 6.593, 16.222], [9.209, 6.753, 8.464], [0.376, 6.528, 6.645], [5.028, 0.92, 8.714], [10.144, 6.79, 13.283], [9.854, 1.72, 9.128], [5.696, 10.062, 8.214], [9.309, 6.097, 7.015], [1.32, 4.409, 7.626], [9.417, 0.573, 14.268], [7.196, 9.85, 22.888], [6.263, 7.758, 12.635], [1.942, 2.114, 24.653], [5.446, 3.486, 23.178], [5.47, 9.322, 21.174], [6.935, 7.536, 19.721], [3.698, 6.069, 24.281], [9.228, 6.09, 21.09], [1.946, 3.484, 23.18], [4.658, 1.438, 17.606], [8.945, 8.736, 23.181], [5.794, 2.855, 18.48], [5.449, 4.924, 24.704], [7.147, 2.768, 20.002], [7.202, 6.063, 20.889], [7.195, 7.324, 22.696], [0.198, 6.071, 24.281], [0.193, 7.323, 22.696], [8.946, 7.366, 24.654], [2.832, 0.606, 20.273], [0.017, 4.579, 20.352], [5.448, 10.174, 24.704], [0.084, 7.62, 20.352], [2.021, 8.548, 21.048], [10.142, 3.508, 18.712], [8.972, 3.339, 21.099], [1.943, 7.364, 24.656], [0.813, 8.983, 18.811], [1.945, 8.735, 23.182], [7.198, 6.071, 24.28], [3.691, 7.323, 22.697], [7.362, 4.701, 19.501], [0.196, 0.822, 24.278], [0.196, 9.849, 22.89], [2.906, 4.099, 16.699], [5.023, 5.686, 20.798], [1.646, 6.04, 20.558], [2.11, 6.51, 14.014], [0.192, 2.072, 22.694], [3.575, 5.142, 18.327], [1.184, 5.037, 16.72], [2.706, 9.556, 18.964], [7.112, 9.548, 19.691], [8.946, 10.174, 24.704], [3.69, 2.072, 22.695], [9.773, 4.89, 17.245], [0.198, 4.6, 22.891], [1.947, 10.173, 24.705], [1.711, 3.467, 20.986], [5.443, 2.116, 24.65], [3.793, 7.945, 18.99], [3.412, 6.893, 20.617], [1.949, 4.923, 24.706], [3.696, 0.822, 24.279], [8.943, 2.116, 24.65], [3.696, 4.599, 22.891], [5.444, 7.365, 24.652], [8.946, 3.486, 23.178], [7.831, 4.455, 16.467], [7.197, 0.822, 24.277], [3.695, 9.848, 22.891], [5.27, 0.266, 19.252], [10.238, 6.204, 18.836], [5.446, 8.736, 23.18], [4.538, 0.644, 21.122], [7.192, 2.075, 22.694], [5.372, 2.634, 21.034], [7.367, 9.858, 15.878], [8.947, 4.924, 24.704], [9.042, 8.927, 20.851], [7.197, 4.601, 22.888], [7.403, 9.236, 17.738], [2.996, 2.583, 18.109], [0.885, 7.885, 16.361], [2.018, 3.246, 14.782], [5.978, 4.334, 11.284], [0.027, 1.065, 20.251], [8.031, 1.261, 14.678], [4.504, 2.688, 15.919], [5.964, 6.307, 17.576], [6.737, 2.876, 15.583], [9.896, 4.042, 14.911], [3.189, 0.745, 14.415], [9.353, 9.735, 15.174], [4.396, 5.385, 13.125], [3.223, 10.377, 17.227], [8.543, 5.816, 14.454], [3.649, 3.734, 19.872], [6.317, 0.884, 16.561], [0.811, 9.886, 11.372]]}, "notes_on_the_results": {"known_limit": "Where our DFT code holds a lanthanide's 4f shell in the core, it uses pslibrary's PAW files with an added f projector. That projector was set by agreement with VASP, so a repeat in VASP isn't wholly independent. "}, "run_times": ["melt and quench of 2 cells with the learned potential PET-MAD, 64 runs (162 atoms): 3,016 to 5,166 s each on 4 vCPUs (AMD EPYC, Intel Xeon).", "r²SCAN relaxation in our DFT code, 126 runs (162 atoms): 286 to 3,027 s each on 16 vCPUs (AMD EPYC, Intel Xeon).", "HSE06 single point in our DFT code, 4 runs (162 atoms): 567 to 840 s each on 16 vCPUs (AMD EPYC)."]}